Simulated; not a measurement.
{"property": "core-level binding energies and their shifts (XPS)", "surface": "bare Ru(0001)", "species": "TiBr4 (titanium tetrabromide), adsorbed whole. Its Ti is bonded to 4 Ru of the surface; 2 of its Br are each bonded to 1 Ru of the surface; 2 of its Br are each bonded to 3 Ru of the surface.", "structure_from": "r²SCAN+rVV10 in our DFT code relaxed it, after a search with a learned potential. It's the lowest structure found in which the adsorbate stays whole, and its reactions, which may lead lower, weren't searched for. In that functional it lies at -4.43 eV from the clean slab and the free adsorbate.", "series": ["Core levels after adsorption of compounds of Ti on bare Ru(0001), changing the ligands", "Core levels after adsorption of the compounds MBr4 on bare Ru(0001), changing the central atom M", "Core levels after adsorption of TiBr4 on the close-packed faces of bare metals, changing the metal", "Core levels after adsorption of TiBr4 on the metals, nitrides and oxides that meet in selective deposition, changing the surface", "Core levels after adsorption of TiBr4 on Ru(0001), changing how the surface is ended"], "slab": "The slab was cut from the bulk crystal, with 4 atomic layers. The lowest 2 are held at the bulk's places. Here its cell has 64 Ru, Ti and 4 Br in all, on 1.01 nm², which makes 0.99 of the added species per nm².", "definition": "A binding energy is the energy that takes one electron out of that atom's core shell, with the other electrons relaxed and the nuclei held, as in the main line of an X-ray photoelectron spectrum (XPS). It counts from the Fermi level. For a shift from a gas, the clean face's work function is added. A shift is this line less the other, so that a positive one is a higher binding energy. Its initial-state part is the change in the depth of the shell's Kohn–Sham level without a hole, and its final-state part is the rest, which is negative where the hole is better screened. Satellites, multiplets and vibrations are left out.", "method": "Plane-wave PAW DFT in VASP 6.6.1, in r²SCAN, RPBE and PBEsol, all on that one structure, with a cutoff of 450 eV, real-space projectors, Gaussian smearing of 0.15 eV, a shifted 3×3 mesh, and the Coulomb kernel cut off across the vacuum. The PAW files are Ru, Ti_sv and Br_GW. Each energy is the difference of two self-consistent total energies, with and without the hole (ΔSCF). The hole is spherical and has no spin, and the rest of the core is frozen. The runs have no spin. The electron goes to the Fermi level. Our own classical correction, for a charge and its mirror image with the calculated dipole, takes out the repulsion of the hole's periodic images. Charges are Bader's, from critic2, and count the hole's own. They're only a rough guide to a shift, since a hole makes its atom's basin swell, and the border between two atoms of one element moves easily. So a species' gain of Bader electrons overstates what the hole draws from the slab, most of all where its atom is bonded to the surface. A bond here is a distance within about 0.4 Å of the sum of two covalent radii.", "scale": "The calculation gives only differences, so each functional is made to match one measured line of each element, which no shift depends on: Ti 2p3/2 at 453.8 eV from the Fermi level in titanium (as given by the X-Ray Data Booklet); Br 3d5/2 at 77.36 eV in HBr gas (as given by Beach, 1985); Ru 3d5/2 at 280 eV from the Fermi level in ruthenium (as given by the X-Ray Data Booklet).", "known_errors": "Our lab check was on faces of metals, clean and with atoms or small molecules. r²SCAN missed 19 measured shifts of the substrate's own top atoms by 0.07 eV on average, or 20% of their mean size (RPBE by 0.06 eV and PBEsol by 0.06 eV), and by 0.1 at most, and had the right sign in 15 of the 15 of 0.2 eV or more. It missed 34 binding energies by 0.20 eV on average, or 0.05% (RPBE by 0.26 eV and PBEsol by 0.27 eV), and by 0.7 at most. In a change of those from one species or surface to another it missed by 0.29 eV, or 23% of the changes' mean size. That met our own marks. It had no case like this one, with such a species on this sort of substrate, so these values' errors may be larger. A transition metal's own line in a compound is less sure: r²SCAN missed 6 measured shifts of Ti, Cr, Fe and Co between gases by 0.45 eV on average, or 18% (HSE06 by 0.30 eV). The scale of Ti is set in a metallic crystal, and carries over to other materials less well. On such scales r²SCAN's binding energies of gases were off from measurements by -0.1 to +0.1 eV for Sn, -1.2 to -0.3 eV for Ti, -1.1 to -0.3 eV for Cr, +0.3 to +0.4 eV for Fe and +0.2 to +0.9 eV for Co (at most 0.3%), and no other element was tested. A distance between such a line and another element's has that error too, and shifts between like compounds should be surer. On the molecules by which we chose the PAW files, r²SCAN's shifts differed on average from those of all-electron PySCF, whose whole core relaxes, by 0.09 eV for Ti (3%; 3 molecules; 0.10 eV in the final-state part alone), 0.08 eV for Br (3%; 4 molecules; 0.01 eV in the final-state part alone) and 0.34 eV for Ru (5%; 3 molecules; 0.07 eV in the final-state part alone). In tests on Al, Cu or Ru, a line moved by 0.02 eV on average and 0.07 at most with the holes twice as far apart, at the same coverage (6 holes, in PBEsol); by 0.01 eV on average and 0.02 at most with a finer k-mesh (6 holes, in PBEsol); by 0.04 eV on average and 0.14 at most with a cutoff of 600 eV and exact projectors (6 holes, in r²SCAN). At the top of a tall species the holes' distance moved one by 0.11 eV. No thicker slab of a metal was tested. No shift of a surface species from a free molecule was checked against measurements, and such a one also has the error of the face's vacuum level. The lines are for this coverage, and include the field of the species in the other cells. In three PBEsol tests outside metals, a quarter of the coverage moved a line by 0.14 to 0.37 eV, or 14 to 27% of the species' change to the vacuum level. A line also depends on its structure: bonds 0.02 Å shorter moved one molecule's Hf 4f by 0.22 eV.", "doubts_on_the_structure": ["It counts as whole, but has 2 Br–Ti bonds stretched by over 18%, and so has gone part of the way to a reaction."], "substrate": {"about": "Its own lines are of a hole in a supercell of 96 atoms of the bulk crystal, at the slab's calculated lattice. The scales' crystals have lattices of their own, so even a pure metal's line can differ a little from the one that sets its scale.", "binding_energy_eV": {"Ru 3d5/2": {"r²SCAN": 279.99, "RPBE": 280.0, "PBEsol": 279.99}}, "clean_face's_work_function_eV": {"r²SCAN": 5.05, "RPBE": 4.87, "PBEsol": 5.17}, "work_function_with_the_species_in_r²SCAN_eV": 4.48}, "lines": [{"line": "Ti 2p3/2", "atom": "Ti1", "which_is": "Ti in TiBr4, bonded to 4 Br, and to 4 Ru of the surface", "atoms_like_it_with_itself": 1, "bond_lengths_ang": {"Br": [2.53, 2.53, 2.85, 2.87], "surface Ru": [2.38, 2.39, 3.03, 3.06]}, "height_over_the_clean_face's_outermost_heavy_atom_ang": 2.0, "doubt": "So cases with and without spin compare poorly.", "binding_energy_eV": {"RPBE": 454.39, "PBEsol": 454.39}, "shifts": [{"from": "free TiBr4's Ti bonded to 4 Br", "eV": {"RPBE": -4.48, "PBEsol": -4.19}, "initial-state_part_in_r²SCAN_eV": -1.52, "final-state_part_in_r²SCAN_eV": -3.15}], "in_r²SCAN": {"bader_charge_without_and_with_the_hole_e": [1.46, 1.11], "species'_gain_of_bader_electrons_with_the_hole": 1.24, "correction_for_the_hole's_images_already_included_eV": 0.0}}, {"line": "Br 3d5/2", "atom": "Br2", "which_is": "Br in TiBr4, bonded to Ti, and to 3 Ru of the surface", "atoms_like_it_with_itself": 2, "bond_lengths_ang": {"Ti": [2.87], "surface Ru": [2.63, 2.64, 2.68]}, "height_over_the_clean_face's_outermost_heavy_atom_ang": 2.2, "binding_energy_eV": {"r²SCAN": 69.61, "RPBE": 69.69, "PBEsol": 69.69}, "shifts": [{"from": "free TiBr4's Br bonded to Ti", "eV": {"r²SCAN": -1.38, "RPBE": -1.4, "PBEsol": -1.18}, "initial-state_part_in_r²SCAN_eV": 1.2, "final-state_part_in_r²SCAN_eV": -2.58}], "in_r²SCAN": {"bader_charge_without_and_with_the_hole_e": [-0.42, -0.01], "species'_gain_of_bader_electrons_with_the_hole": 0.68, "correction_for_the_hole's_images_already_included_eV": 0.0}}, {"line": "Br 3d5/2", "atom": "Br3", "which_is": "Br in TiBr4, bonded to Ti, and to Ru of the surface", "atoms_like_it_with_itself": 2, "bond_lengths_ang": {"Ti": [2.53], "surface Ru": [2.63]}, "height_over_the_clean_face's_outermost_heavy_atom_ang": 2.7, "binding_energy_eV": {"r²SCAN": 69.08, "RPBE": 69.14, "PBEsol": 69.12}, "shifts": [{"from": "free TiBr4's Br bonded to Ti", "eV": {"r²SCAN": -1.92, "RPBE": -1.94, "PBEsol": -1.75}, "initial-state_part_in_r²SCAN_eV": 0.33, "final-state_part_in_r²SCAN_eV": -2.25}], "in_r²SCAN": {"bader_charge_without_and_with_the_hole_e": [-0.54, -0.01], "species'_gain_of_bader_electrons_with_the_hole": 0.66, "range_of_the_like_atoms'_initial-state_shifts_from_this_one_eV": [0.0, 0.07], "correction_for_the_hole's_images_already_included_eV": -0.02}}, {"line": "Ru 3d5/2", "atom": "Ru4", "which_is": "surface Ru bonded to 9 Ru, and to Ti and Br of the species", "atoms_like_it_with_itself": 4, "bond_lengths_ang": {"Ru": "2.58 to 2.82", "species Ti": [2.39], "species Br": [2.63]}, "height_over_the_clean_face's_outermost_heavy_atom_ang": 0.0, "binding_energy_eV": {"r²SCAN": 279.74, "RPBE": 279.76, "PBEsol": 279.76}, "shifts": [{"from": "the substrate's own line", "eV": {"r²SCAN": -0.25, "RPBE": -0.24, "PBEsol": -0.23}, "initial-state_part_in_r²SCAN_eV": -0.31, "final-state_part_in_r²SCAN_eV": 0.06}], "in_r²SCAN": {"bader_charge_without_and_with_the_hole_e": [-0.14, -0.39], "range_of_the_like_atoms'_initial-state_shifts_from_this_one_eV": [-0.06, 0.1], "correction_for_the_hole's_images_already_included_eV": 0.0}}, {"line": "Ru 3d5/2", "atom": "Ru5", "which_is": "surface Ru bonded to 9 Ru, and to Br of the species", "atoms_like_it_with_itself": 4, "bond_lengths_ang": {"Ru": "2.57 to 2.75", "species Br": [2.68]}, "height_over_the_clean_face's_outermost_heavy_atom_ang": 0.0, "binding_energy_eV": {"r²SCAN": 279.63, "RPBE": 279.65, "PBEsol": 279.67}, "shifts": [{"from": "the substrate's own line", "eV": {"r²SCAN": -0.36, "RPBE": -0.35, "PBEsol": -0.32}, "initial-state_part_in_r²SCAN_eV": -0.3, "final-state_part_in_r²SCAN_eV": -0.06}], "in_r²SCAN": {"bader_charge_without_and_with_the_hole_e": [0.03, -0.24], "range_of_the_like_atoms'_initial-state_shifts_from_this_one_eV": [-0.02, 0.04], "correction_for_the_hole's_images_already_included_eV": 0.0}}], "agreement_of_the_functionals": {"shifts_whose_sign_they_agree_on": 5, "shifts_whose_sign_they_disagree_on": 0, "their_mean_span": "0.19 eV, or 11% of the shifts' mean size"}, "clean_face's_top_atoms'_binding_energies_in_r²SCAN_eV": ["Ru bonded to 9 Ru, 0.0 Å deep: 279.65", "Ru bonded to 12 Ru, 2.0 Å deep: 280.16"], "structure": {"about": "In Å, with z along the outward normal. The atoms with lines are numbered, and the rest of the species and the slab's nearest atoms follow.", "cell_ang": [[10.788, 0.0, 0.0], [-5.394, 9.343, 0.0], [0.0, 0.0, 19.0]], "atoms": ["Ti1 0.00 0.00 0.00", "Br2 0.70 2.78 0.20", "Br3 -2.28 0.85 0.70", "Ru4 0.65 1.24 -1.93", "Ru5 0.65 -3.53 -1.95", "Br -0.72 -2.74 0.21", "Br 2.31 -0.77 0.67", "Ru -0.75 -1.21 -1.92", "Ru 0.66 -5.06 -4.01", "Ru 1.99 -2.72 -3.99", "Ru -0.71 1.95 -4.01", "Ru 0.65 -0.38 -3.99", "Ru 2.01 1.95 -4.06", "Ru 2.05 -1.16 -1.91", "Ru -0.70 -2.74 -4.07", "Ru -2.10 1.17 -1.90", "Ru 2.01 3.51 -1.97", "Ru 1.98 -5.82 -1.98", "Ru -2.06 -3.49 -1.96", "Ru -0.70 3.55 -1.95", "Ru -0.69 -5.86 -1.98", "Ru 3.36 -3.51 -1.98", "Ru 3.39 1.18 -1.98", "Ru -3.43 -1.17 -1.98"]}, "run_times": ["the ground state of a slab in VASP, in PBEsol and then RPBE and then r²SCAN (69 atoms): 1,600 s on 16 vCPUs (AMD EPYC).", "a core hole of a slab in VASP, in PBEsol and then RPBE and then r²SCAN, 5 runs (69 atoms): 1,155 to 1,802 s each on 16 vCPUs (AMD EPYC, Intel Xeon)."]}